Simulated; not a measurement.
{"series": "Guests making the same hops into vacancies of amorphous Ru₃₇Ta₃₇N₂₆, in which only the guest changes", "guest": "Cu", "host": "amorphous Ru₃₇Ta₃₇N₂₆", "what": "One Cu atom on a site of Ru or Ta, hopping into a vacancy of that site's element beside it. A real glass needn't diffuse by vacancies, which can close up, above all when it's warm.", "method": "Plane-wave PAW DFT in our DFT code, in neutral cells at the host's own lattice, with a Gaussian smearing of 0.1 eV and no vibrational terms. r²SCAN relaxed the atoms to about 0.025 eV/Å, and ran climbing-image elastic bands to 0.06, at the one k-point (¼, ¼, ¼) and without the program's default test that a top has only one unstable direction. Its energies are single points with a search for lower electronic states, on a shifted 2×2×2 mesh, with a smooth cutoff centred on 510 eV, and are extrapolated to no smearing. PBEsol and RPBE have the same structures, scaled to the host's volume in that functional, with no relaxation or search of their own, so a very low barrier can come out negative. They start from r²SCAN's state, or for a foreign guest from V to Ni afresh, with a moment on it.", "search": "The learned potential PET-MAD-S 1.6 tried 24 random vacancies, each with up to three of its nearest like atoms. 21 stayed open at both ends of a hop with a barrier, and each took its easiest such hop. r²SCAN ran 12 of them for the host's own atom, and these are among those that it confirmed. So they aren't a fair sample of all its sites, and probably favour that atom over a guest. A guest starts from that atom's band. The potential also relaxed three bowed paths for it, and r²SCAN ran the lowest that went another way, if that was about as low. Other neighbours' hops, and the vacancy's way back round the guest, weren't tried.", "definitions": "The substitution energy is that of exchanging a host atom for the guest, with both elements as reservoirs. It and the binding count from any lower state to which the host relaxed once its atom was put back (host_settled_by_eV). A vacancy's formation energy is against its own element too. The binding is positive where the guest makes the vacancy cheaper to form. The barrier is the path's top over its start. The activation over the host's own atom is the guest's barrier, less that atom's on the same hop and less the binding. An element's reference is its crystal, relaxed in each functional: face-centred cubic Cu; hexagonal close-packed Ru; body-centred cubic Ta. A rate is (kT/h) exp(−barrier/kT), with that prefactor assumed, for a guest that is already at the start. It ignores the hop back, and so is no rate of diffusion. Neighbours lie within 0.45 Å of the sum of the two covalent radii. Charges and volumes are Bader's, and are null where the program warned of unstable basins at or beside the guest, and for Be, whose charges proved erratic. Moments are Hirshfeld's, and in a host that is otherwise no magnet a small one on the cell alone may be an artefact. atoms_near lists those within 3.6 Å of the guest, by their x, y and z from it in Å. band is at the one k-point, and gives each image's distance of the guest from its start in Å, and its energy in eV. Of the other bands, an unfinished one was usually stopped as too high, so its top is no saddle, and one to no well ends under 0.05 eV below its top. band's_warnings are the program's own codes. estimated_change_at_a_relaxed_volume_eV comes from the pressures and the bulk modulus, and isn't included in any value.", "lab_check": "This sort of host hasn't been checked. In metallic glasses, changes between guests in the main method's mean activation over the host's own atom missed those in measured activation energies of diffusion by 105% of their size.", "known_errors": "Sites differ, and one guest's barriers in one host scatter by a median 60% of their mean. A missed path leaves a barrier too high. Twice as many bowed paths from another seed moved 48 barriers by a mean of 0.000 eV (0.0% of their mean size). Going from the one k-point to the mesh moved 1309 barriers of voids and vacancies by a mean of 0.05 eV (5% of their mean size), and a 3×3×3 mesh then moved 16 voids' barriers by a mean of 0.02 eV (1% of their mean size). VASP's r²SCAN, on the same structures, differed from 23 barriers by a mean of 0.005 eV (0.5% of their mean size). The test of a top's order left 13 voids' barriers unchanged, 12 of them in metallic glasses. Three more, in trial cells of nitrides, gave no comparison, as the repeat found a lower start. No larger cell was tried.", "the_host": {"cells": "3 periodic cells with no surface, chosen from four or five for a low energy and no strong Bragg peak, though so small a cell can be partly ordered or demixed. Learned potentials quenched them from the melt (NEP89, under 1 GPa, at about 40 and 100 K/ps), with springs to keep hot anions from pairing. The learned PET-MAD-S 1.6 annealed each briefly and kept whichever of 540 or more local disturbances, swaps of unlike atoms among them, lowered it, and r²SCAN relaxed it to about zero stress. Such a glass can still settle further, and a deposited film can be more porous, less pure or crystalline.", "atoms_in_a_cell": {"N": 28, "Ru": 40, "Ta": 40}, "in_r²SCAN_without_spin": {"density_g_cm3": 13.24, "one_cell's_rough_bulk_modulus_GPa": 230, "states_at_the_Fermi_level_per_eV_and_atom": 0.48, "mean_Bader_charges_e": {"N": -1.59, "Ru": -0.57, "Ta": 1.68}}}, "over_the_hops": {"on_Ru_sites": {"substitution_energy_eV": {"count": 2, "mean": {"r²SCAN": 0.7, "PBEsol": 0.67, "RPBE": 0.65}, "r²SCAN's_range": [0.53, 0.87], "r²SCAN's_standard_error": 0.17, "methods'_agreement_beyond_0.05_eV": {"on_each_member's_sign": {"agree": 2, "disagree": 0}, "on_each_pair's_order": {"agree": 1, "disagree": 0}}}, "activation_over_the_host's_own_atom_eV": {"count": 1, "mean": {"r²SCAN": -1.2, "PBEsol": -1.1, "RPBE": -1.07}, "methods'_agreement_beyond_0.05_eV": {"on_each_member's_sign": {"agree": 1, "disagree": 0}}}}, "on_Ta_sites": {"substitution_energy_eV": {"count": 2, "mean": {"r²SCAN": 2.28, "PBEsol": 2.39, "RPBE": 2.16}, "r²SCAN's_range": [1.7, 2.87], "r²SCAN's_standard_error": 0.58, "methods'_agreement_beyond_0.05_eV": {"on_each_member's_sign": {"agree": 2, "disagree": 0}, "on_each_pair's_order": {"agree": 1, "disagree": 0}}}, "activation_over_the_host's_own_atom_eV": {"count": 1, "mean": {"r²SCAN": -0.39, "PBEsol": -0.49, "RPBE": -0.59}, "methods'_agreement_beyond_0.05_eV": {"on_each_member's_sign": {"agree": 1, "disagree": 0}}}}}, "hops": [{"hop": 1, "cell": 1, "between_sites_of": "Ru", "no_binding": "Beside the vacancy the guest led to an arrangement that is lower for the host's own atom too, and that gain would count as binding.", "substitution_energy_eV": {"r²SCAN": 0.53, "PBEsol": 0.53, "RPBE": 0.53}, "barrier_of_the_host's_own_atom_eV": {"r²SCAN": 0.83, "PBEsol": 0.74, "RPBE": 0.73}, "vacancy's_formation_energy_with_no_guest_eV": {"PBEsol": 1.61, "RPBE": 1.44}, "in_r²SCAN": {"with_no_vacancy": {"distance_from_the_site_Å": 0.2, "neighbours": {"Ru": {"count": 7, "shortest_Å": 2.47, "mean_Å": 2.75}, "Ta": {"count": 5, "shortest_Å": 2.63, "mean_Å": 2.85}}, "charge_e": -0.27, "volume_Å³": 12.3, "moment_μB": 0.0}, "at_the_start": {"neighbours": {"Ru": {"count": 6, "shortest_Å": 2.49, "mean_Å": 2.72}, "Ta": {"count": 4, "shortest_Å": 2.58, "mean_Å": 2.68}}, "charge_e": -0.35, "volume_Å³": 13.2, "moment_μB": 0.0, "atoms_near": "Ru -1.60 0.63 -1.80; Ta 2.50 0.62 -0.15; Ru 0.45 -1.49 2.08; Ta -2.11 -1.34 0.77; Ru 1.32 1.03 2.06; Ru -1.36 0.52 2.30; Ta -0.79 2.59 0.30; Ta 0.82 -0.39 -2.63; Ru 0.82 2.08 -1.75; Ru -0.10 -3.02 -0.17; Ru -3.00 1.49 0.49; Ta -1.64 -1.97 -2.40; N 2.29 2.72 -0.39"}, "at_the_top": {"neighbours": {"Ru": {"count": 3, "shortest_Å": 2.53, "mean_Å": 2.56}, "Ta": {"count": 6, "shortest_Å": 2.56, "mean_Å": 2.94}}, "charge_e": -0.32, "volume_Å³": 13.8, "moment_μB": 0.0, "atoms_near": "Ru 0.20 -0.80 2.39; Ru -0.38 -2.51 0.22; Ta 0.54 0.54 -2.44; Ta 2.11 1.51 0.28; Ru -1.75 1.41 -1.34; Ta -2.32 -0.50 1.15; Ta -1.91 -1.16 -2.00; Ru 1.06 1.93 2.47; Ru -1.51 1.28 2.71; Ru 2.93 -0.73 -1.47; Ru 0.57 2.98 -1.46; Ta -0.85 3.23 0.74; Ta 1.16 -2.46 -2.10"}, "moving_most_across_the_top": "the guest", "at_the_end": {"neighbours": {"Ru": {"count": 5, "shortest_Å": 2.47, "mean_Å": 2.67}, "Ta": {"count": 5, "shortest_Å": 2.56, "mean_Å": 2.76}}, "charge_e": -0.48, "volume_Å³": 13.4, "moment_μB": 0.0}, "jump_Å": 2.54, "neighbours_left_behind": 6, "other_atoms_that_moved_over_1_Å": [], "band": [[0.0, 0.0], [0.5, 0.21], [0.9, 0.37], [1.5, 0.27], [1.7, 0.31], [2.0, 0.29], [2.4, 0.09], [2.5, -0.21], [2.5, -0.48]], "moved_with_spin": false, "rise_in_the_cell's_pressure_from_start_to_top_GPa": 0.24, "estimated_change_at_a_relaxed_volume_eV": {"barrier": 0.01}}}, {"hop": 2, "cell": 1, "between_sites_of": "Ta", "substitution_energy_eV": {"r²SCAN": 1.7, "PBEsol": 1.8, "RPBE": 1.66}, "activation_over_the_host's_own_atom_eV": {"r²SCAN": -0.39, "PBEsol": -0.49, "RPBE": -0.59}, "barrier_of_the_host's_own_atom_eV": {"r²SCAN": 1.47, "PBEsol": 1.43, "RPBE": 1.57}, "vacancy's_formation_energy_with_no_guest_eV": {"r²SCAN": 2.0, "PBEsol": 2.26, "RPBE": 1.8}, "in_r²SCAN": {"with_no_vacancy": {"distance_from_the_site_Å": 0.8, "neighbours": {"N": {"count": 1, "shortest_Å": 2.24, "mean_Å": 2.24}, "Ru": {"count": 4, "shortest_Å": 2.53, "mean_Å": 2.67}, "Ta": {"count": 5, "shortest_Å": 2.56, "mean_Å": 2.81}}, "charge_e": -0.16, "volume_Å³": 12.6, "moment_μB": 0.0}, "at_the_start": {"neighbours": {"N": {"count": 2, "shortest_Å": 2.01, "mean_Å": 2.09}, "Ru": {"count": 4, "shortest_Å": 2.53, "mean_Å": 2.72}, "Ta": {"count": 6, "shortest_Å": 2.74, "mean_Å": 3.08}}, "charge_e": 0.28, "volume_Å³": 11.6, "moment_μB": 0.0, "atoms_near": "N -1.27 -1.53 -0.28; N -1.46 1.51 -0.56; Ru 0.00 2.48 0.50; Ru 1.65 -0.52 -2.11; Ta 2.49 1.14 0.04; Ru -0.06 1.79 -2.11; Ta 0.21 -2.47 -1.26; N 1.01 -2.53 0.74; Ru 1.38 -1.06 2.25; Ta -0.98 -2.32 1.66; N -2.18 -0.38 2.23; Ta -2.40 1.74 1.27; Ru 1.51 1.70 2.40; Ta -0.63 0.45 3.24; Ta 2.95 -1.67 0.14"}, "at_the_top": {"neighbours": {"N": {"count": 2, "shortest_Å": 2.13, "mean_Å": 2.18}, "Ru": {"count": 4, "shortest_Å": 2.47, "mean_Å": 2.78}, "Ta": {"count": 3, "shortest_Å": 2.62, "mean_Å": 2.86}}, "charge_e": 0.3, "volume_Å³": 12.5, "moment_μB": 0.0, "atoms_near": "N -0.38 -1.28 1.66; N -0.59 1.79 1.19; Ru 0.88 2.29 -0.28; Ta 1.15 -2.23 0.77; Ru 2.64 -0.29 -0.13; N -2.50 -0.42 -0.84; Ta -2.00 -1.83 0.66; Ru 1.01 -1.67 -2.12; Ru 1.96 1.00 -2.21; Ta -1.53 -1.39 -2.41; Ta -3.39 0.96 0.62"}, "moving_most_across_the_top": "the guest", "at_the_end": {"neighbours": {"Ru": {"count": 6, "shortest_Å": 2.49, "mean_Å": 2.66}, "Ta": {"count": 4, "shortest_Å": 2.74, "mean_Å": 3.04}}, "charge_e": 0.01, "volume_Å³": 13.1, "moment_μB": 0.0}, "jump_Å": 3.16, "neighbours_left_behind": 9, "other_atoms_that_moved_over_1_Å": [], "band": [[0.0, 0.0], [0.1, 0.23], [0.3, 0.13], [0.2, 0.17], [0.8, 0.29], [1.2, 0.32], [1.0, 0.32], [1.2, 0.3], [2.2, 0.56], [3.1, 0.3], [3.2, 0.27]], "other_bands'_tops_eV": ["0.56"], "moved_with_spin": false, "rise_in_the_cell's_pressure_from_start_to_top_GPa": -0.26, "estimated_change_at_a_relaxed_volume_eV": {"barrier": -0.03}}}, {"hop": 3, "cell": 2, "between_sites_of": "Ta", "no_binding": "The guest's places with and without the vacancy are 1.0 Å apart, so the difference between two sites might count as binding.", "substitution_energy_eV": {"r²SCAN": 2.87, "PBEsol": 2.98, "RPBE": 2.66}, "barrier_of_the_host's_own_atom_eV": {"r²SCAN": 1.54, "PBEsol": 1.68, "RPBE": 1.43}, "vacancy's_formation_energy_with_no_guest_eV": {"r²SCAN": 2.91, "PBEsol": 3.19, "RPBE": 2.65}, "in_r²SCAN": {"with_no_vacancy": {"distance_from_the_site_Å": 0.1, "neighbours": {"N": {"count": 3, "shortest_Å": 2.12, "mean_Å": 2.15}, "Ru": {"count": 3, "shortest_Å": 2.64, "mean_Å": 2.75}, "Ta": {"count": 5, "shortest_Å": 2.8, "mean_Å": 3.01}}, "charge_e": 0.46, "volume_Å³": 12.4, "moment_μB": 0.0}, "at_the_start": {"neighbours": {"N": {"count": 2, "shortest_Å": 1.88, "mean_Å": 1.97}, "Ru": {"count": 3, "shortest_Å": 2.49, "mean_Å": 2.71}, "Ta": {"count": 4, "shortest_Å": 2.8, "mean_Å": 3.09}}, "charge_e": 0.47, "volume_Å³": 13.1, "moment_μB": 0.0, "atoms_near": "N -0.68 -1.12 1.35; N 1.87 0.33 0.78; Ru -0.04 0.99 -2.28; Ru -2.20 1.25 -0.93; Ta 2.24 1.36 -1.00; Ta -2.52 -1.20 0.76; Ru -1.99 -1.08 -1.90; N 0.45 2.81 1.40; Ta -0.03 -2.90 1.35; N 1.63 -2.95 0.28; Ta 3.09 -1.24 0.92; Ru 2.22 -0.42 -2.74"}, "at_the_top": {"neighbours": {"N": {"count": 2, "shortest_Å": 1.87, "mean_Å": 2.0}, "Ru": {"count": 4, "shortest_Å": 2.45, "mean_Å": 2.81}, "Ta": {"count": 4, "shortest_Å": 2.76, "mean_Å": 3.1}}, "charge_e": 0.46, "volume_Å³": 13.1, "moment_μB": 0.0, "atoms_near": "N -0.92 -1.09 1.21; N 1.71 0.61 1.09; Ru -0.18 1.35 -2.03; Ta 2.06 1.71 -0.68; Ru -2.11 -0.71 -1.67; Ru -2.28 1.58 -0.56; Ta -2.82 -0.85 1.04; Ru 2.07 -0.09 -2.39; N 1.53 -2.73 0.52; Ta -0.06 -2.69 1.69; Ta 2.96 -0.92 1.20; Ru 0.00 -1.26 -3.28; N 0.32 3.09 1.68"}, "moving_most_across_the_top": "N, 1.9 Å from the guest", "at_the_end": {"neighbours": {"N": {"count": 2, "shortest_Å": 1.95, "mean_Å": 2.14}, "Ru": {"count": 5, "shortest_Å": 2.52, "mean_Å": 2.64}, "Ta": {"count": 3, "shortest_Å": 2.87, "mean_Å": 3.21}}, "charge_e": 0.32, "volume_Å³": 12.7, "moment_μB": 0.0}, "jump_Å": 1.88, "neighbours_left_behind": 3, "other_atoms_that_moved_over_1_Å": ["N 1.6"], "band": [[0.0, 0.0], [0.2, 0.0], [0.5, 0.14], [0.5, -0.27], [0.8, -0.56], [1.5, -0.63], [2.0, -0.71], [2.0, -0.84], [1.9, -1.05]], "moved_with_spin": false, "rise_in_the_cell's_pressure_from_start_to_top_GPa": 0.49, "estimated_change_at_a_relaxed_volume_eV": {"barrier": 0.01}}, "notes_on_the_results": {"doubts": ["At the end, a host atom lies over 1 Å from its place in the hop of the host's own atom."]}}, {"hop": 4, "cell": 3, "between_sites_of": "Ru", "substitution_energy_eV": {"r²SCAN": 0.87, "PBEsol": 0.8, "RPBE": 0.77}, "activation_over_the_host's_own_atom_eV": {"r²SCAN": -1.2, "PBEsol": -1.1, "RPBE": -1.07}, "barrier_of_the_host's_own_atom_eV": {"r²SCAN": 2.09, "PBEsol": 2.05, "RPBE": 1.98}, "vacancy's_formation_energy_with_no_guest_eV": {"r²SCAN": 0.49, "PBEsol": 0.74, "RPBE": 0.46}, "in_r²SCAN": {"with_no_vacancy": {"distance_from_the_site_Å": 0.0, "neighbours": {"N": {"count": 1, "shortest_Å": 1.99, "mean_Å": 1.99}, "Ru": {"count": 5, "shortest_Å": 2.75, "mean_Å": 2.91}, "Ta": {"count": 7, "shortest_Å": 2.63, "mean_Å": 2.99}}, "charge_e": -0.08, "volume_Å³": 13.2, "moment_μB": 0.0}, "at_the_start": {"neighbours": {"N": {"count": 1, "shortest_Å": 1.95, "mean_Å": 1.95}, "Ru": {"count": 4, "shortest_Å": 2.67, "mean_Å": 2.81}, "Ta": {"count": 6, "shortest_Å": 2.58, "mean_Å": 2.91}}, "charge_e": -0.05, "volume_Å³": 13.3, "moment_μB": 0.0, "atoms_near": "N 0.54 -1.80 -0.51; Ta -1.79 0.14 1.85; Ru -1.09 2.36 0.61; Ru -0.84 -1.52 -2.12; N 1.11 1.17 -2.22; Ta -1.00 1.51 -2.09; Ta 1.34 2.43 -0.47; Ta 0.88 -1.04 2.52; Ru -2.82 0.31 -0.67; Ru 0.72 1.52 2.41; Ta -1.25 -2.77 0.16; Ta 1.87 -1.92 -2.08; N -0.06 -2.87 1.94; N 2.76 -1.54 1.64"}, "at_the_top": {"neighbours": {"N": {"count": 2, "shortest_Å": 2.07, "mean_Å": 2.16}, "Ru": {"count": 1, "shortest_Å": 2.72, "mean_Å": 2.72}, "Ta": {"count": 6, "shortest_Å": 2.66, "mean_Å": 2.86}}, "charge_e": 0.11, "volume_Å³": 13.1, "moment_μB": 0.0}, "moving_most_across_the_top": "the guest", "at_the_end": {"neighbours": {"N": {"count": 2, "shortest_Å": 1.93, "mean_Å": 1.94}, "Ru": {"count": 1, "shortest_Å": 2.61, "mean_Å": 2.61}, "Ta": {"count": 7, "shortest_Å": 2.67, "mean_Å": 2.87}}, "charge_e": 0.1, "volume_Å³": 13.4, "moment_μB": 0.0}, "jump_Å": 3.22, "neighbours_left_behind": 10, "other_atoms_that_moved_over_1_Å": [], "band": [[0.0, 0.0], [0.5, 0.28], [1.0, 0.73], [1.5, 1.01], [2.0, 1.12], [2.4, 1.2], [2.9, 1.15], [3.1, 1.07], [3.2, 0.95]], "moved_with_spin": false, "rise_in_the_cell's_pressure_from_start_to_top_GPa": 0.07, "estimated_change_at_a_relaxed_volume_eV": {"barrier": 0.0}}}], "run_times": ["r²SCAN relaxations and elastic bands in our DFT code, for a hop into a vacancy, 8 runs (107 atoms): 36 to 75 s each on one H200.", "searches for lower electronic states, and single points in r²SCAN, PBEsol and RPBE, in our DFT code, 14 runs (107 to 108 atoms): 45 to 153 s each on one H200.", "a search for paths on the learned potential PET-MAD-S 1.6, 4 runs (107 atoms): 336 to 529 s each on 4 vCPUs (AMD EPYC, Intel Xeon).", "r²SCAN relaxations in our DFT code, of a guest on the host's site, 4 runs (108 atoms): 168 to 432 s each on 8 vCPUs (AMD EPYC).", "r²SCAN relaxation of an element's crystal in our DFT code, 3 runs (1 to 2 atoms): 9 to 12 s each on 8 vCPUs (AMD EPYC).", "PBEsol relaxation of an element's crystal in our DFT code, 3 runs (1 to 2 atoms): 7 to 9 s each on 8 vCPUs (AMD EPYC).", "RPBE relaxation of an element's crystal in our DFT code, 3 runs (1 to 2 atoms): 8 to 9 s each on 8 vCPUs (AMD EPYC).", "searches for lower electronic states, and single points in r²SCAN, PBEsol and RPBE, in our DFT code (108 atoms): 48 s on one H100."]}